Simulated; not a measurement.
{"formula": "SrGeV2O8", "space_group": "C2/c", "property": "shifts of the vibrations at Γ with pressure", "method": {"name": "harmonic modes at Γ, from force constants by perturbation theory in r²SCAN, in cells with 2% less and more volume, with the shape and atoms relaxed", "program": "The DFT code, with our own scripts for the modes and their slopes", "known_error": "In our tests on 14 insulators without moments, half of 62 measured slopes, all under 10 cm⁻¹ per GPa, were met within 0.4, and nine in ten within 1.1."}, "notes": ["A Grüneisen parameter is −d ln ν/d ln V, and a slope is that times the frequency over the bulk modulus, both at zero pressure and 0 K.", "In our tests, two codes' Grüneisen parameters differed by up to 0.15 for lines above 170 cm⁻¹, and mostly by up to 0.4 for those from 90 to 150, and none under 90 was compared. For a line near 90 cm⁻¹ that pressure softens fast, they were −5.9 and −4.4.", "Polar modes are taken at their transverse frequencies.", "The cell's angles change too, so the axes' changes needn't add up to the volume's.", "The remaining notes are on the crystal's structure and ground state.", "In our tests on thirteen oxides of pentavalent V, the gap in r²SCAN was from 13% narrower than the measured one to 30% wider, and more often wider."], "values": {"highest_mode_slope_cm-1_per_GPa": 1.5, "highest_mode_gruneisen_parameter": 0.1, "least_gruneisen_parameter_of_modes_from_50_cm-1": 0.02, "modes": [{"frequency_cm-1": 74, "symmetry": "Ag", "allowed_in": "Raman", "gruneisen_parameter": 1.3, "slope_cm-1_per_GPa": 1.5, "kinetic_energy_and_motion": "Sr 64%, O 26%"}, {"frequency_cm-1": 85, "symmetry": "Bg", "allowed_in": "Raman", "gruneisen_parameter": 1.4, "slope_cm-1_per_GPa": 1.9, "kinetic_energy_and_motion": "O 57%, V 24%, Sr 19%; shifts VO₄ groups"}, {"frequency_cm-1": 89, "symmetry": "Bu", "allowed_in": "infrared", "gruneisen_parameter": 1.8, "slope_cm-1_per_GPa": 2.5, "kinetic_energy_and_motion": "Sr 72%"}, {"frequency_cm-1": 104, "symmetry": "Bg", "allowed_in": "Raman", "gruneisen_parameter": 2.2, "slope_cm-1_per_GPa": 3.5, "kinetic_energy_and_motion": "Sr 82%"}, {"frequency_cm-1": 105, "symmetry": "Bu", "allowed_in": "infrared", "gruneisen_parameter": 0.7, "slope_cm-1_per_GPa": 1.2, "kinetic_energy_and_motion": "Ge 37%, O 37%, V 26%"}, {"frequency_cm-1": 113, "symmetry": "Au", "allowed_in": "infrared", "gruneisen_parameter": 1.8, "slope_cm-1_per_GPa": 3.0, "kinetic_energy_and_motion": "Sr 45%, O 31%, Ge 15%"}, {"frequency_cm-1": 128, "symmetry": "Au", "allowed_in": "infrared", "gruneisen_parameter": 3.5, "slope_cm-1_per_GPa": 6.9, "kinetic_energy_and_motion": "O 40%, Sr 26%, Ge 21%"}, {"frequency_cm-1": 135, "symmetry": "Ag", "allowed_in": "Raman", "gruneisen_parameter": 1.1, "slope_cm-1_per_GPa": 2.3, "kinetic_energy_and_motion": "O 60%, V 38%; shifts VO₄ groups"}, {"frequency_cm-1": 143, "symmetry": "Bg", "allowed_in": "Raman", "gruneisen_parameter": 2.2, "slope_cm-1_per_GPa": 4.7, "kinetic_energy_and_motion": "O 79%, V 17%; turns VO₄ groups"}, {"frequency_cm-1": 154, "symmetry": "Bg", "allowed_in": "Raman", "gruneisen_parameter": 2.6, "slope_cm-1_per_GPa": 6.2, "kinetic_energy_and_motion": "Sr 91%"}, {"frequency_cm-1": 154, "symmetry": "Ag", "allowed_in": "Raman", "gruneisen_parameter": 2.8, "slope_cm-1_per_GPa": 6.6, "kinetic_energy_and_motion": "O 62%, Sr 29%"}, {"frequency_cm-1": 158, "symmetry": "Au", "allowed_in": "infrared", "gruneisen_parameter": 0.5, "slope_cm-1_per_GPa": 1.1, "kinetic_energy_and_motion": "O 44%, V 43%; shifts VO₄ groups"}, {"frequency_cm-1": 160, "symmetry": "Bu", "allowed_in": "infrared", "gruneisen_parameter": 2.3, "slope_cm-1_per_GPa": 5.5, "kinetic_energy_and_motion": "Sr 51%, O 35%"}, {"frequency_cm-1": 181, "symmetry": "Bg", "allowed_in": "Raman", "gruneisen_parameter": 1.67, "slope_cm-1_per_GPa": 4.6, "kinetic_energy_and_motion": "O 57%, V 40%; shifts VO₄ groups"}, {"frequency_cm-1": 186, "symmetry": "Au", "allowed_in": "infrared", "gruneisen_parameter": 0.08, "slope_cm-1_per_GPa": 0.2, "kinetic_energy_and_motion": "O 70%, Ge 24%; turns VO₄ groups"}, {"frequency_cm-1": 191, "symmetry": "Bu", "allowed_in": "infrared", "gruneisen_parameter": 1.2, "slope_cm-1_per_GPa": 3.5, "kinetic_energy_and_motion": "O 85%; turns VO₄ groups"}, {"frequency_cm-1": 195, "symmetry": "Ag", "allowed_in": "Raman", "gruneisen_parameter": 1.46, "slope_cm-1_per_GPa": 4.3, "kinetic_energy_and_motion": "O 64%, V 33%; shifts VO₄ groups"}, {"frequency_cm-1": 207, "symmetry": "Bu", "allowed_in": "infrared", "gruneisen_parameter": 1.77, "slope_cm-1_per_GPa": 5.6, "kinetic_energy_and_motion": "O 59%, Sr 23%, Ge 18%"}, {"frequency_cm-1": 214, "symmetry": "Au", "allowed_in": "infrared", "gruneisen_parameter": 0.31, "slope_cm-1_per_GPa": 1.0, "kinetic_energy_and_motion": "Ge 48%, O 43%"}, {"frequency_cm-1": 218, "symmetry": "Ag", "allowed_in": "Raman", "gruneisen_parameter": 0.54, "slope_cm-1_per_GPa": 1.8, "kinetic_energy_and_motion": "O 68%, V 31%"}, {"frequency_cm-1": 223, "symmetry": "Bg", "allowed_in": "Raman", "gruneisen_parameter": 0.37, "slope_cm-1_per_GPa": 1.2, "kinetic_energy_and_motion": "O 66%, V 33%"}, {"frequency_cm-1": 239, "symmetry": "Au", "allowed_in": "infrared", "gruneisen_parameter": 0.45, "slope_cm-1_per_GPa": 1.6, "kinetic_energy_and_motion": "O 65%, Ge 22%"}, {"frequency_cm-1": 252, "symmetry": "Bu", "allowed_in": "infrared", "gruneisen_parameter": 0.37, "slope_cm-1_per_GPa": 1.4, "kinetic_energy_and_motion": "Ge 47%, O 29%, V 23%"}, {"frequency_cm-1": 263, "symmetry": "Au", "allowed_in": "infrared", "gruneisen_parameter": 0.23, "slope_cm-1_per_GPa": 0.9, "kinetic_energy_and_motion": "O 70%, Ge 20%"}, {"frequency_cm-1": 263, "symmetry": "Bg", "allowed_in": "Raman", "gruneisen_parameter": 1.12, "slope_cm-1_per_GPa": 4.5, "kinetic_energy_and_motion": "O 88%; turns VO₄ groups"}, {"frequency_cm-1": 265, "symmetry": "Bu", "allowed_in": "infrared", "gruneisen_parameter": 1.15, "slope_cm-1_per_GPa": 4.6, "kinetic_energy_and_motion": "O 78%, V 17%; turns VO₄ groups"}, {"frequency_cm-1": 272, "symmetry": "Ag", "allowed_in": "Raman", "gruneisen_parameter": 0.48, "slope_cm-1_per_GPa": 2.0, "kinetic_energy_and_motion": "O 97%; bends VO₄ groups"}, {"frequency_cm-1": 280, "symmetry": "Bg", "allowed_in": "Raman", "gruneisen_parameter": 0.31, "slope_cm-1_per_GPa": 1.3, "kinetic_energy_and_motion": "O 86%"}, {"frequency_cm-1": 287, "symmetry": "Bu", "allowed_in": "infrared", "gruneisen_parameter": 0.61, "slope_cm-1_per_GPa": 2.7, "kinetic_energy_and_motion": "O 61%, Ge 38%"}, {"frequency_cm-1": 291, "symmetry": "Au", "allowed_in": "infrared", "gruneisen_parameter": 1.01, "slope_cm-1_per_GPa": 4.5, "kinetic_energy_and_motion": "Ge 47%, O 45%"}, {"frequency_cm-1": 320, "symmetry": "Ag", "allowed_in": "Raman", "gruneisen_parameter": 0.35, "slope_cm-1_per_GPa": 1.7, "kinetic_energy_and_motion": "O 86%; turns VO₄ groups"}, {"frequency_cm-1": 330, "symmetry": "Au", "allowed_in": "infrared", "gruneisen_parameter": 0.16, "slope_cm-1_per_GPa": 0.8, "kinetic_energy_and_motion": "O 69%, V 20%; bends VO₄ groups"}, {"frequency_cm-1": 336, "symmetry": "Au", "allowed_in": "infrared", "gruneisen_parameter": 0.16, "slope_cm-1_per_GPa": 0.8, "kinetic_energy_and_motion": "O 85%; bends VO₄ groups"}, {"frequency_cm-1": 338, "symmetry": "Ag", "allowed_in": "Raman", "gruneisen_parameter": 0.62, "slope_cm-1_per_GPa": 3.2, "kinetic_energy_and_motion": "O 69%, V 31%"}, {"frequency_cm-1": 340, "symmetry": "Bu", "allowed_in": "infrared", "gruneisen_parameter": 0.53, "slope_cm-1_per_GPa": 2.7, "kinetic_energy_and_motion": "O 81%, Ge 17%; bends VO₄ groups"}, {"frequency_cm-1": 365, "symmetry": "Bu", "allowed_in": "infrared", "gruneisen_parameter": 0.15, "slope_cm-1_per_GPa": 0.9, "kinetic_energy_and_motion": "O 75%; bends VO₄ groups"}, {"frequency_cm-1": 369, "symmetry": "Bg", "allowed_in": "Raman", "gruneisen_parameter": 0.9, "slope_cm-1_per_GPa": 5.0, "kinetic_energy_and_motion": "O 83%, V 17%; bends VO₄ groups"}, {"frequency_cm-1": 378, "symmetry": "Au", "allowed_in": "infrared", "gruneisen_parameter": 0.47, "slope_cm-1_per_GPa": 2.7, "kinetic_energy_and_motion": "O 86%; bends VO₄ groups"}, {"frequency_cm-1": 379, "symmetry": "Bu", "allowed_in": "infrared", "gruneisen_parameter": 0.02, "slope_cm-1_per_GPa": 0.1, "kinetic_energy_and_motion": "O 51%, V 24%, Ge 24%; bends VO₄ groups"}, {"frequency_cm-1": 381, "symmetry": "Ag", "allowed_in": "Raman", "gruneisen_parameter": 0.34, "slope_cm-1_per_GPa": 2.0, "kinetic_energy_and_motion": "O 84%, V 16%; bends VO₄ groups"}, {"frequency_cm-1": 409, "symmetry": "Ag", "allowed_in": "Raman", "gruneisen_parameter": 0.63, "slope_cm-1_per_GPa": 3.9, "kinetic_energy_and_motion": "O 95%; bends VO₄ groups"}, {"frequency_cm-1": 417, "symmetry": "Bu", "allowed_in": "infrared", "gruneisen_parameter": 1.13, "slope_cm-1_per_GPa": 7.1, "kinetic_energy_and_motion": "O 75%, Ge 21%"}, {"frequency_cm-1": 418, "symmetry": "Bg", "allowed_in": "Raman", "gruneisen_parameter": 0.28, "slope_cm-1_per_GPa": 1.8, "kinetic_energy_and_motion": "O 89%; bends VO₄ groups"}, {"frequency_cm-1": 426, "symmetry": "Bg", "allowed_in": "Raman", "gruneisen_parameter": 0.61, "slope_cm-1_per_GPa": 3.9, "kinetic_energy_and_motion": "O 85%, V 15%; bends VO₄ groups"}, {"frequency_cm-1": 432, "symmetry": "Ag", "allowed_in": "Raman", "gruneisen_parameter": 0.57, "slope_cm-1_per_GPa": 3.7, "kinetic_energy_and_motion": "O 86%; bends VO₄ groups"}, {"frequency_cm-1": 437, "symmetry": "Bg", "allowed_in": "Raman", "gruneisen_parameter": 0.46, "slope_cm-1_per_GPa": 3.0, "kinetic_energy_and_motion": "O 95%; bends VO₄ groups"}, {"frequency_cm-1": 441, "symmetry": "Au", "allowed_in": "infrared", "gruneisen_parameter": 0.7, "slope_cm-1_per_GPa": 4.6, "kinetic_energy_and_motion": "O 70%, Ge 23%; bends VO₄ groups"}, {"frequency_cm-1": 478, "symmetry": "Ag", "allowed_in": "Raman", "gruneisen_parameter": 0.84, "slope_cm-1_per_GPa": 6.1, "kinetic_energy_and_motion": "O 99%; bends VO₄ groups"}, {"frequency_cm-1": 482, "symmetry": "Bu", "allowed_in": "infrared", "gruneisen_parameter": 0.73, "slope_cm-1_per_GPa": 5.3, "kinetic_energy_and_motion": "O 71%, V 17%; bends VO₄ groups"}, {"frequency_cm-1": 484, "symmetry": "Au", "allowed_in": "infrared", "gruneisen_parameter": 0.96, "slope_cm-1_per_GPa": 7.1, "kinetic_energy_and_motion": "O 63%, Ge 21%, V 15%; bends VO₄ groups"}, {"frequency_cm-1": 501, "symmetry": "Bg", "allowed_in": "Raman", "gruneisen_parameter": 0.77, "slope_cm-1_per_GPa": 5.8, "kinetic_energy_and_motion": "O 82%, V 18%; bends VO₄ groups"}, {"frequency_cm-1": 525, "symmetry": "Au", "allowed_in": "infrared", "gruneisen_parameter": 0.85, "slope_cm-1_per_GPa": 6.7, "kinetic_energy_and_motion": "O 78%; bends VO₄ groups"}, {"frequency_cm-1": 527, "symmetry": "Bu", "allowed_in": "infrared", "gruneisen_parameter": 0.78, "slope_cm-1_per_GPa": 6.3, "kinetic_energy_and_motion": "O 78%; bends VO₄ groups"}, {"frequency_cm-1": 692, "symmetry": "Bg", "allowed_in": "Raman", "gruneisen_parameter": 0.69, "slope_cm-1_per_GPa": 7.2, "kinetic_energy_and_motion": "O 66%, V 34%; stretches V–O antisymmetrically"}, {"frequency_cm-1": 706, "symmetry": "Ag", "allowed_in": "Raman", "gruneisen_parameter": 0.68, "slope_cm-1_per_GPa": 7.2, "kinetic_energy_and_motion": "O 65%, V 35%; stretches V–O antisymmetrically"}, {"frequency_cm-1": 732, "symmetry": "Au", "allowed_in": "infrared", "gruneisen_parameter": 0.52, "slope_cm-1_per_GPa": 5.8, "kinetic_energy_and_motion": "O 68%, V 31%; stretches V–O antisymmetrically"}, {"frequency_cm-1": 745, "symmetry": "Bu", "allowed_in": "infrared", "gruneisen_parameter": 0.56, "slope_cm-1_per_GPa": 6.4, "kinetic_energy_and_motion": "O 68%, V 31%; stretches V–O antisymmetrically"}, {"frequency_cm-1": 768, "symmetry": "Ag", "allowed_in": "Raman", "gruneisen_parameter": 0.42, "slope_cm-1_per_GPa": 4.9, "kinetic_energy_and_motion": "O 72%, V 28%; stretches V–O antisymmetrically"}, {"frequency_cm-1": 801, "symmetry": "Bu", "allowed_in": "infrared", "gruneisen_parameter": 0.4, "slope_cm-1_per_GPa": 4.8, "kinetic_energy_and_motion": "O 81%, V 19%; stretches V–O antisymmetrically"}, {"frequency_cm-1": 836, "symmetry": "Au", "allowed_in": "infrared", "gruneisen_parameter": 0.44, "slope_cm-1_per_GPa": 5.6, "kinetic_energy_and_motion": "O 82%, V 17%; stretches V–O"}, {"frequency_cm-1": 855, "symmetry": "Bg", "allowed_in": "Raman", "gruneisen_parameter": 0.32, "slope_cm-1_per_GPa": 4.2, "kinetic_energy_and_motion": "O 92%; stretches V–O"}, {"frequency_cm-1": 889, "symmetry": "Bu", "allowed_in": "infrared", "gruneisen_parameter": 0.18, "slope_cm-1_per_GPa": 2.5, "kinetic_energy_and_motion": "O 69%, V 31%; stretches V–O antisymmetrically"}, {"frequency_cm-1": 909, "symmetry": "Au", "allowed_in": "infrared", "gruneisen_parameter": 0.21, "slope_cm-1_per_GPa": 2.9, "kinetic_energy_and_motion": "O 68%, V 32%; stretches V–O antisymmetrically"}, {"frequency_cm-1": 936, "symmetry": "Bg", "allowed_in": "Raman", "gruneisen_parameter": 0.16, "slope_cm-1_per_GPa": 2.2, "kinetic_energy_and_motion": "O 73%, V 26%; stretches V–O antisymmetrically"}, {"frequency_cm-1": 938, "symmetry": "Au", "allowed_in": "infrared", "gruneisen_parameter": 0.15, "slope_cm-1_per_GPa": 2.2, "kinetic_energy_and_motion": "O 89%; stretches V–O"}, {"frequency_cm-1": 944, "symmetry": "Ag", "allowed_in": "Raman", "gruneisen_parameter": 0.17, "slope_cm-1_per_GPa": 2.4, "kinetic_energy_and_motion": "O 95%; stretches V–O"}, {"frequency_cm-1": 949, "symmetry": "Bu", "allowed_in": "infrared", "gruneisen_parameter": 0.16, "slope_cm-1_per_GPa": 2.3, "kinetic_energy_and_motion": "O 91%; stretches V–O"}, {"frequency_cm-1": 972, "symmetry": "Ag", "allowed_in": "Raman", "gruneisen_parameter": 0.19, "slope_cm-1_per_GPa": 2.8, "kinetic_energy_and_motion": "O 70%, V 30%; stretches V–O antisymmetrically"}, {"frequency_cm-1": 1003, "symmetry": "Bg", "allowed_in": "Raman", "gruneisen_parameter": 0.1, "slope_cm-1_per_GPa": 1.5, "kinetic_energy_and_motion": "O 82%, V 18%; stretches V–O antisymmetrically"}], "bulk_modulus_GPa": 66, "percent_change_of_axes_for_1_percent_of_volume": {"a": 0.57, "b": 0.06, "c": 0.54}}, "structure": {"cell": {"a": 16.304, "b": 5.492, "c": 8.427, "beta": 119.12}, "sites": [["Sr", "4e", 0, 0.669, 0.25], ["Ge", "4c", 0.25, 0.25, 0], ["V", "8f", 0.1469, 0.2305, 0.2655], ["O", "8f", 0.0405, 0.28, 0.0954], ["O", "8f", 0.1444, 0.0536, 0.8613], ["O", "8f", 0.1686, 0.4755, 0.414], ["O", "8f", 0.2274, 0.225, 0.1954]], "relaxed_in": "r²SCAN", "starting_structure": "a guess, made by putting other elements into another crystal's structure, and relaxing or resizing it with learned potentials"}, "ground_state": {"method": "r²SCAN", "program": "dft", "energy_above_hull_meV_per_atom": 0, "magnetic_order": "none"}, "notes_on_the_results": {"notes": ["A separate calculation of its harmonic spectrum, by frozen waves, found no imaginary mode at its own wavevectors."]}, "run_times": {"this_property": ["r²SCAN relaxation in a fixed cell, 9 runs (24 atoms, 120 k-points): from 16 s (4 steps) to 32 s (5 steps) on 16 vCPUs (AMD EPYC), summing to 3.3 min.", "r²SCAN DFPT Γ-point phonons with their ground state, 3 runs (24 atoms, 36 k-points): 63 to 78 s each on 16 vCPUs (Intel Xeon), summing to 3.5 min.", "Together these used 1.8 vCPU-hours."]}}